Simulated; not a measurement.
{"formula": "TlCeF6", "space_group": "Fm-3m", "property": "magnetic ground state among collinear orders", "method": {"name": "r²SCAN", "program": "dft", "known_error": "On compounds of Ce, Yb and the actinides in our tests, it told rightly whether a magnet has a net moment or is an antiferromagnet in 29 of 41, and gave moments to 30 of 43 that have no magnetic order. Its competing phases and elements may have used any of our builds. Put on one zero, their energies agreed within 0.13 meV per atom in nine of ten, but about one magnetic run in fifty ended in another state."}, "notes": ["The moments are spins alone, and a site's is that within a sphere whose radius is about 0.4 of its atom's shortest bond.", "The values with spin–orbit coupling rest on a further run, with no atom moved and the spins started along c. All the others leave it out.", "r²SCAN leaves the 4f electron of trivalent Ce at the Fermi level, which can make an insulator a metal. A partly filled 4f shell has several states in r²SCAN, and a calculation can end in one that is up to 0.1 eV per atom above the lowest."], "caution": "Some of these results are doubtful; see the notes after them.", "structure": {"cell": {"a": 9.016}, "sites": [["Tl", "4a", 0, 0, 0], ["Ce", "4b", 0.5, 0.5, 0.5], ["F", "24e", 0.2574, 0, 0]], "relaxed_in": "r²SCAN", "starting_structure": "a calculated one from the Alexandria database"}, "values": {"magnetic_order": "ferromagnetic", "kind_of_order_is_decided_in_this_method": true, "net_moment_μB_per_formula_unit": 1.0, "magnetisation_T": 0.064, "site_moments_μB": {"Tl": 0.19, "Ce": 0.29, "F": 0.04}, "with_spin_orbit": {"sizes_of_spin_moments_μB": {"Tl": 0.19, "Ce": 0.28}, "net_spin_moment_μB_per_formula_unit": 0.99}, "without_it_on_the_same_k_points": {"sizes_of_spin_moments_μB": {"Tl": 0.19, "Ce": 0.29}, "net_spin_moment_μB_per_formula_unit": 1.0}, "list_of_orders": [{"order": "parallel spins", "energy_meV_per_magnetic_atom": 0}, {"order": "spins opposed in 2/3 of the Tl–Tl pairs at 6.38 Å (0.1 μB on Ce)", "energy_meV_per_magnetic_atom": 3.5}, {"order": "spins opposed in half of the Tl–Tl pairs at 6.38 Å (no moment on Ce)", "energy_meV_per_magnetic_atom": 24}, {"order": "no moments", "energy_meV_per_magnetic_atom": 100}]}, "ground_state": {"method": "r²SCAN", "program": "dft", "energy_above_hull_meV_per_atom": 157}, "notes_on_the_results": {"notes": ["By their coarse meshes of k-points, the list's energies can be several meV off.", "This is the lowest state found from six collinear starts. The list's distances and energies, per Ce, are from rougher runs with fewer k-points, on the structure relaxed from parallel spins. With the full k-points, and relaxed only where that promised a gain, the best other state lies 3.5 meV per Ce higher. Most of the moment lies outside the spheres of the atoms that count as magnetic, so these energies aren't couplings between those atoms' spins.", "In r²SCAN, a gap as narrow as this crystal's is often half the real one, or less."]}}